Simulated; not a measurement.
{"material": "amorphous SiO₂/largely crystalline HfO₂ with an oxide layer of 50% B and 50% Sc", "family": "dipole layers between amorphous silica and largely crystalline hafnia", "design": {"dopant": "B", "codopant": "Sc", "share": 50}, "added_cations_1e14_per_cm2": {"B": 3.63, "Sc": 3.63}, "method": "Learned potentials made this structure. NEP89 quenched the two films, and PET-MAD relaxed them, and then, with every mass set to 25 u, melted the middle of the stack at 5000 K, held it at 3200 K for 4.5 ps, cooled it to 1400 K in 9 ps and then to 100 K, and relaxed it. r²SCAN at 500 eV (PAW, Γ point, dipole correction) then relaxed it for up to 12 steps, towards 0.12 eV/Å. Atoms tagged 0 stayed where the potentials put them, and those tagged 2 moved as one body. The undoped stacks' and crystalline oxides' values were calculated beforehand in the DFT code, with the same PAW files. A threshold shift is the vacuum step of a blank, which is the same stack with a layer of HfO₂, less this stack's.", "check_against_measurements": "This method missed its check: for six elements, differences between mean shifts were 0.32 V off, where 0.25 was allowed and predicting no change gives 0.44. That supports a large change's direction, and not its size. The other quantities are unchecked. No measured shift was compared for B. Measured with Sc alone, in other stacks: −0.05 V for a whole film of its oxide, with fixed charge taken out (Adachi et al., ECS Transactions 11(4), 157, 2007).", "limits": "There is no silicon channel, gate metal or fixed charge, and the layer was put at the interface by hand. The potentials have no explicit long-range electrostatics. PET-MAD's energies favour large dipoles more than r²SCAN's do, so it probably exaggerates differences between layers. The slab's free faces can set its gap. The melt's height is fixed by an assumed volume for each oxide, which the added thickness mostly repeats.", "note": "This is one small glass. Its step scatters from glass to glass by 0.6 to 1.2 V, depending on the layer, so only the mean of many is a prediction. A state's shares are as the DFT code divides it among the atoms, and another division would give other shares.", "zero_of_the_shifts": "The blank only adds HfO₂ to HfO₂, which should shift nothing, yet its vacuum step lies 0.26 ± 0.05 V from that of the stack with no layer, for an unknown cause. So the zero of these shifts is unsure by about that much, and those from the blank were mostly more negative than the measured ones. This layer's mean shift is negative from the blank and positive from the stack with no layer, so the calculation doesn't show which way it moves a threshold.", "threshold_shift_of_all_cells_V": {"mean": -0.208, "standard_error": 0.075, "cells": 126, "mean_from_the_stack_with_no_layer": 0.061}, "r2SCAN": {"vacuum_step_hafnia_less_silica_eV": -1.865, "slab_gap_eV": 3.973, "highest_filled_state_shares": {"O": 0.95, "Si": 0.03, "Hf": 0.0, "B": 0.0, "Sc": 0.01}, "lowest_empty_state_shares": {"O": 0.42, "Si": 0.01, "Hf": 0.56, "B": 0.0, "Sc": 0.01}, "threshold_shift_V": 0.281, "largest_force_left_eV_per_angstrom": 0.074, "dopants": {"B": {"effective_coordination_number": 2.98, "oxygen_bond_angstrom": 1.377, "share_of_its_oxygens_on_Si": 0.1, "share_of_its_oxygens_on_Hf": 0.6}, "Sc": {"effective_coordination_number": 4.95, "oxygen_bond_angstrom": 2.077, "share_of_its_oxygens_on_Si": 0.35, "share_of_its_oxygens_on_Hf": 0.7}}, "Si_O_Si_bridges": 43, "oxygens_on_one_Si": 10, "O_O_bonds": 0}, "structure_from_the_learned_potentials": {"cell_angstrom": [10.5, 10.5, 29.0], "elements": "O O Si O O O O Si O O O Si O O O Si O Si Si O O O O O O O Si O Si Si O O O Si O O Si O Si O Si O O O O Si O O Si O Si O O O O Si O O Si O O Si Si O O Si Si O Si Si O O O Hf O Hf O Hf Hf Hf Hf Hf O O O O O Hf O O O O O O O Hf O Hf O Hf O Hf O O Hf O Hf O Hf O O O Hf O O O O Hf O O O O O Hf O Hf Hf O O O Hf O Hf O O O O Hf O Hf O O O O O O O B Sc O Sc O O B O B O Sc O B Sc O O O", "tags": "01110110011110011111010011011001010100000110011000001100011110110000110111122212122222121112121122212221112212111122212212121121121111112222212111111111111111111111", "positions_angstrom": [[8.967, 6.445, 8.456], [0.311, 9.542, 19.895], [1.332, 3.427, 12.296], [5.097, 6.813, 9.96], [9.405, 0.626, 8.342], [8.552, 6.034, 12.685], [9.084, 4.75, 10.494], [9.169, 3.607, 6.587], [5.308, 5.463, 5.628], [4.434, 5.328, 11.929], [7.274, 0.31, 9.713], [7.755, 7.329, 12.131], [3.277, 10.38, 12.731], [7.286, 8.563, 8.22], [1.901, 3.538, 7.869], [2.227, 6.302, 16.728], [8.295, 8.749, 12.81], [2.039, 4.326, 9.293], [8.871, 10.486, 9.745], [2.936, 9.623, 10.102], [4.008, 9.13, 7.709], [3.621, 4.714, 9.395], [6.119, 5.39, 8.061], [0.86, 5.498, 9.129], [5.344, 9.878, 11.234], [6.285, 1.276, 13.698], [3.455, 10.267, 8.704], [7.712, 3.479, 12.515], [3.755, 9.485, 11.532], [6.698, 5.622, 6.509], [3.082, 10.198, 5.547], [9.298, 0.307, 11.3], [2.336, 0.606, 7.88], [6.347, 2.552, 12.657], [7.866, 4.524, 6.162], [1.209, 1.927, 12.775], [9.377, 0.523, 6.715], [7.292, 7.122, 6.153], [1.704, 3.716, 6.266], [3.676, 7.601, 5.413], [1.979, 0.696, 6.285], [8.928, 0.334, 14.072], [6.184, 7.175, 12.471], [3.804, 6.419, 7.593], [4.608, 0.813, 9.227], [4.055, 4.62, 13.331], [5.957, 2.02, 11.179], [8.884, 2.026, 6.263], [8.414, 7.812, 9.13], [9.402, 3.874, 8.172], [4.685, 5.792, 8.784], [0.396, 0.261, 6.138], [1.663, 3.555, 10.674], [4.345, 5.676, 14.507], [2.661, 4.949, 5.703], [9.754, 5.168, 9.077], [0.123, 4.007, 5.905], [10.392, 4.156, 12.622], [9.482, 10.02, 12.753], [3.736, 7.906, 11.925], [7.786, 7.366, 10.538], [7.172, 8.71, 6.586], [8.916, 4.545, 12.094], [2.517, 4.146, 13.184], [8.358, 9.813, 6.217], [4.127, 9.036, 6.092], [3.829, 6.07, 6.01], [2.122, 2.226, 5.71], [4.865, 6.824, 11.567], [5.812, 0.641, 10.323], [5.762, 9.239, 5.92], [9.453, 8.962, 9.537], [0.456, 9.538, 13.034], [7.268, 3.184, 18.183], [3.287, 0.831, 15.531], [3.854, 9.49, 22.052], [0.352, 5.609, 23.532], [2.101, 1.653, 23.156], [5.376, 7.001, 15.555], [7.349, 4.246, 22.062], [5.551, 5.943, 19.41], [2.102, 6.906, 23.16], [9.092, 5.656, 21.58], [7.354, 8.054, 23.587], [9.09, 0.405, 21.569], [0.352, 8.051, 23.583], [3.863, 9.801, 19.934], [0.352, 4.243, 22.058], [7.272, 1.805, 19.694], [5.743, 7.246, 17.666], [5.596, 1.948, 17.678], [5.605, 8.375, 21.771], [5.616, 4.515, 18.029], [2.101, 5.655, 21.577], [4.295, 3.293, 15.999], [0.285, 8.832, 18.101], [7.349, 2.801, 23.585], [7.351, 9.492, 22.052], [9.098, 3.129, 21.768], [8.95, 5.791, 19.443], [9.101, 8.376, 21.768], [0.351, 9.491, 22.054], [7.346, 0.359, 23.526], [0.459, 1.61, 19.7], [7.356, 8.538, 18.22], [7.23, 7.036, 19.673], [9.097, 1.655, 23.154], [5.6, 3.129, 21.771], [2.178, 0.7, 19.412], [5.603, 5.658, 21.579], [2.137, 9.7, 17.949], [7.455, 9.778, 19.85], [9.156, 0.82, 19.453], [9.016, 2.133, 17.912], [3.853, 0.356, 23.525], [2.103, 3.126, 21.766], [0.352, 2.799, 23.578], [5.175, 1.678, 15.496], [5.599, 0.406, 21.567], [3.852, 8.05, 23.583], [8.568, 4.861, 17.615], [2.102, 8.376, 21.768], [7.398, 4.474, 19.896], [5.603, 6.905, 23.165], [9.262, 10.112, 17.716], [3.927, 3.272, 17.963], [5.6, 1.652, 23.155], [7.324, 6.315, 15.394], [3.876, 1.845, 19.548], [0.344, 0.358, 23.525], [5.574, 0.634, 19.452], [5.458, 8.751, 14.798], [2.199, 5.734, 19.52], [9.282, 7.511, 18.439], [3.794, 7.043, 19.49], [0.315, 4.999, 19.835], [7.348, 5.609, 23.542], [9.1, 6.906, 23.164], [3.848, 2.798, 23.585], [3.852, 4.242, 22.059], [2.099, 0.403, 21.572], [0.918, 0.935, 15.782], [3.852, 5.608, 23.534], [3.764, 4.48, 19.881], [7.836, 8.491, 16.133], [7.053, 0.657, 16.001], [5.114, 3.35, 13.419], [10.345, 5.92, 15.524], [1.732, 0.382, 13.774], [3.437, 7.322, 16.469], [7.066, 9.865, 14.499], [9.636, 7.085, 15.635], [2.376, 1.858, 17.518], [8.693, 4.333, 16.309], [5.618, 9.732, 18.015], [2.15, 1.21, 16.301], [1.215, 6.014, 15.524], [8.986, 1.231, 16.075], [1.404, 7.024, 18.001], [8.248, 7.245, 15.693], [3.938, 8.604, 18.191], [9.741, 4.701, 15.512], [7.894, 3.264, 16.033], [2.628, 4.949, 17.586]]}, "structure_after_r2SCAN": {"cell_angstrom": [10.5, 10.5, 29.0], "elements": "O O Si O O O O Si O O O Si O O O Si O Si Si O O O O O O O Si O Si Si O O O Si O O Si O Si O Si O O O O Si O O Si O Si O O O O Si O O Si O O Si Si O O Si Si O Si Si O O O Hf O Hf O Hf Hf Hf Hf Hf O O O O O Hf O O O O O O O Hf O Hf O Hf O Hf O O Hf O Hf O Hf O O O Hf O O O O Hf O O O O O Hf O Hf Hf O O O Hf O Hf O O O O Hf O Hf O O O O O O O B Sc O Sc O O B O B O Sc O B Sc O O O", "tags": "01110110011110011111010011011001010100000110011000001100011110110000110111122212122222121112121122212221112212111122212212121121121111112222212111111111111111111111", "positions_angstrom": [[8.967, 6.445, 8.456], [0.192, 9.82, 19.575], [1.291, 3.399, 12.238], [5.076, 6.841, 9.947], [9.405, 0.626, 8.342], [8.581, 6.078, 12.661], [9.065, 4.77, 10.478], [9.169, 3.607, 6.587], [5.308, 5.463, 5.628], [4.331, 5.353, 11.876], [7.272, 0.304, 9.694], [7.728, 7.338, 12.113], [3.265, 10.459, 12.672], [7.286, 8.563, 8.22], [1.901, 3.538, 7.869], [2.111, 6.553, 16.394], [8.24, 8.78, 12.765], [2.04, 4.332, 9.279], [8.865, 10.48, 9.72], [2.951, 9.613, 10.098], [4.008, 9.13, 7.709], [3.625, 4.711, 9.387], [6.119, 5.39, 8.061], [0.86, 5.498, 9.129], [5.367, 9.934, 11.248], [6.233, 1.332, 13.491], [3.455, 10.267, 8.704], [7.692, 3.544, 12.448], [3.779, 9.526, 11.518], [6.698, 5.622, 6.509], [3.082, 10.198, 5.547], [9.295, 0.321, 11.258], [2.336, 0.606, 7.88], [6.329, 2.636, 12.516], [7.866, 4.524, 6.162], [1.1, 1.886, 12.652], [9.377, 0.523, 6.715], [7.292, 7.122, 6.153], [1.704, 3.716, 6.266], [3.676, 7.601, 5.413], [1.979, 0.696, 6.285], [8.88, 0.423, 13.941], [6.158, 7.127, 12.47], [3.804, 6.419, 7.593], [4.608, 0.813, 9.227], [3.981, 4.641, 13.284], [5.954, 2.121, 11.036], [8.884, 2.026, 6.263], [8.414, 7.812, 9.13], [9.402, 3.874, 8.172], [4.685, 5.792, 8.784], [0.396, 0.261, 6.138], [1.657, 3.544, 10.643], [4.237, 5.756, 14.409], [2.661, 4.949, 5.703], [9.754, 5.168, 9.077], [0.123, 4.007, 5.905], [10.38, 4.162, 12.591], [9.449, 10.03, 12.694], [3.753, 7.955, 11.947], [7.751, 7.376, 10.526], [7.172, 8.71, 6.586], [8.92, 4.587, 12.068], [2.483, 4.065, 13.151], [8.358, 9.813, 6.217], [4.127, 9.036, 6.092], [3.829, 6.07, 6.01], [2.122, 2.226, 5.71], [4.827, 6.837, 11.546], [5.82, 0.671, 10.29], [5.762, 9.239, 5.92], [9.455, 8.955, 9.538], [0.398, 9.498, 13.013], [7.126, 3.451, 17.881], [3.181, 0.96, 15.361], [3.717, 9.783, 21.739], [0.216, 5.902, 23.219], [1.964, 1.946, 22.842], [5.276, 7.195, 15.296], [7.213, 4.539, 21.749], [5.409, 6.196, 19.09], [1.966, 7.199, 22.847], [8.955, 5.949, 21.267], [7.217, 8.347, 23.273], [8.953, 0.698, 21.256], [0.215, 8.345, 23.269], [3.731, 10.073, 19.627], [0.215, 4.536, 21.744], [7.133, 2.086, 19.394], [5.612, 7.493, 17.369], [5.461, 2.194, 17.386], [5.468, 8.669, 21.458], [5.464, 4.766, 17.705], [1.964, 5.948, 21.263], [4.102, 3.429, 15.705], [0.152, 9.11, 17.768], [7.213, 3.094, 23.271], [7.215, 9.785, 21.739], [8.962, 3.423, 21.455], [8.82, 6.059, 19.135], [8.964, 8.669, 21.455], [0.214, 9.784, 21.74], [7.21, 0.652, 23.213], [0.334, 1.892, 19.419], [7.221, 8.8, 17.948], [7.086, 7.302, 19.368], [8.961, 1.948, 22.841], [5.463, 3.422, 21.457], [2.041, 0.961, 19.121], [5.466, 5.951, 21.265], [2.014, 9.946, 17.658], [7.32, 10.061, 19.556], [9.036, 1.106, 19.156], [8.901, 2.428, 17.633], [3.716, 0.649, 23.212], [1.967, 3.419, 21.452], [0.215, 3.092, 23.264], [5.069, 1.84, 15.25], [5.462, 0.699, 21.253], [3.716, 8.344, 23.269], [8.432, 5.132, 17.325], [1.965, 8.669, 21.455], [7.249, 4.755, 19.586], [5.467, 7.198, 22.852], [9.132, 10.399, 17.428], [3.774, 3.518, 17.657], [5.463, 1.945, 22.842], [7.244, 6.539, 15.166], [3.744, 2.119, 19.266], [0.207, 0.651, 23.212], [5.442, 0.906, 19.146], [5.357, 8.952, 14.575], [2.063, 6.011, 19.194], [9.179, 7.802, 18.21], [3.653, 7.312, 19.169], [0.181, 5.272, 19.536], [7.212, 5.902, 23.229], [8.964, 7.199, 22.851], [3.712, 3.091, 23.271], [3.715, 4.536, 21.746], [1.962, 0.696, 21.259], [0.803, 1.027, 15.598], [3.715, 5.901, 23.221], [3.618, 4.757, 19.571], [7.769, 8.706, 15.909], [6.967, 0.863, 15.802], [5.111, 3.412, 13.343], [10.254, 6.136, 15.237], [1.674, 0.379, 13.675], [3.312, 7.587, 16.154], [6.988, 10.027, 14.304], [9.556, 7.308, 15.378], [2.221, 2.099, 17.255], [8.56, 4.586, 16.028], [5.489, 9.984, 17.726], [2.03, 1.362, 16.094], [1.123, 6.232, 15.178], [8.89, 1.436, 15.838], [1.257, 7.272, 17.65], [8.173, 7.464, 15.457], [3.802, 8.87, 17.866], [9.646, 4.92, 15.267], [7.738, 3.535, 15.753], [2.521, 5.214, 17.266]]}, "run_times": ["melt and quench of 2 cells with the learned potential PET-MAD, 64 runs (164 atoms): 2,344 to 6,112 s each on 4 vCPUs (AMD EPYC, Intel Xeon).", "r²SCAN relaxation, 128 runs (164 atoms): 100 to 1,274 s each on 16 vCPUs (AMD EPYC, Intel Xeon).", "HSE06 single point, 4 runs (164 atoms): 484 to 896 s each on 16 vCPUs (AMD EPYC, Intel Xeon)."]}